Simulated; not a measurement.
{"title": "H* + H* → H₂(g), at the two atoms of one dimer (Ge–H and Ge–H) on H-covered Si(001)-2×1, with its top layer of Ge", "sort": "recombinative desorption", "process": "epitaxy on Si from the vapour, or its doping, pretreatment or contamination", "equation": "H* + H* → H₂(g)", "surface": "H-covered Si(001)-2×1, with its top layer of Ge: rows of dimers, eight to a cell. Each dangling bond bears H. The site is the two atoms of one dimer (Ge and Ge), which each bear H. In the equation, * marks a group on the surface.", "series": [{"series": "recombinative desorption, as the top layers change (reaction: H* + H* → H₂(g); crystal: Si; face: (001)-2×1; cover of the other sites: H; site: the two atoms of one dimer)", "what_changes": "the top layers", "here": "with its top layer of Ge, at the two atoms of one dimer (Ge–H and Ge–H)"}, {"series": "recombinative desorption, as the cover of the other sites changes (reaction: H* + H* → H₂(g); crystal: Si; face: (001)-2×1; top layers: with its top layer of Ge; at the two atoms of one dimer (Ge–H and Ge–H))", "what_changes": "the cover of the other sites", "here": "H"}, {"series": "recombinative desorption, as the reaction changes (crystal: Si; face: (001)-2×1; cover of the other sites: H; site: the two atoms of one dimer; top layers: with its top layer of Ge)", "what_changes": "the reaction", "here": "H* + H* → H₂(g), at the two atoms of one dimer (Ge–H and Ge–H)"}, {"series": "recombinative desorption, as the site changes (reaction: H* + H* → H₂(g); crystal: Si; face: (001)-2×1; cover of the other sites: H; top layers: with its top layer of Ge)", "what_changes": "the site", "here": "at the two atoms of one dimer (Ge–H and Ge–H)"}], "method": {"slab": "The slab has 7 atomic layers, and was built at the bulk's r²SCAN+rVV10 lattice constants. Its lowest two layers are held, as is the underside's ending of H. The top's reconstruction and cover were chosen, and weren't tested against others. For this record DFT relaxed all but the 64 held atoms of the slab's 160 (Ge₁₆Si₉₆H₄₈), in a periodic cell of 15.37 by 15.37 Å at 90° (2.36 nm²) that is 27.5 Å high.", "dft": "Plane-wave PAW DFT in our DFT code, with a cutoff of 510 eV (around which the plane waves fade out), the single k-point (0.25, 0.25), Gaussian smearing of 0.02 eV and a dipole correction. Each gas is one molecule in a box, at the same cutoff. Structures were converged on r²SCAN+rVV10's own forces, to 0.03 eV/Å unless a doubt says otherwise, by our optimiser, in which a learned potential only chooses the next point. Each energy is then a single point with a search for lower electronic states, magnetic ones included. The values in HSE06-D3(BJ), rev-vdW-DF2, RPBE and ωB97M-V are such single points on r²SCAN+rVV10's structures, and not those methods' own minima or saddles. RPBE has no dispersion term, so can put a state that dispersion binds, as it does a large adsorbed molecule, far too high.", "search": "Paths were searched with the potential PET-MAD (PET-MAD-S 1.6, learned from r²SCAN without spin), with D3(BJ) added. From 3 choices of reacting atoms it relaxed 189 poses with the bonds half made, tried to climb from 3 of them to saddles, and drove the bonds from 20 other starts, and found 23 paths, repeats included. 3 of the lowest paths were then tried in DFT. The record gives one that runs downhill from the gas if there is one, and otherwise the lowest, preferring those without side reactions. Each saddle has a negative curvature in DFT, and was followed down on both sides. A lower path, or another reaction altogether, may exist.", "clusters": "A value “on a cluster” is the slab's in ωB97M-V, plus the named method's less ωB97M-V's on H14Ge2Si7, which is cut from each structure around the reacting atoms, with H on its 12 cut bonds. A gas is its own cluster. Those runs are our DFT code's, all-electron and scalar-relativistic, with the functionals in x2c-TZVPPall with added diffuse functions, and with no counterpoise correction. CCSD(T) is on restricted Hartree–Fock orbitals, with a frozen core and frozen natural orbitals, in x2c-TZVPPall, and MP2 adds the step to x2c-QZVPPall with diffuse functions, without extrapolating. Whatever the cluster leaves out, such as most of a molecule's binding by dispersion, stays the hybrid's. As a test of the cut, the change from r²SCAN+rVV10 to ωB97M-V in the barrier differs by 0.04 eV between cluster and slab, or 2% of that value.", "zero_point_terms": "They are harmonic, from the vibrations of 8 atoms at and around the reacting bonds, with all the others held. Each is for r²SCAN+rVV10's own states, and needn't suit a method whose value is between others.", "warnings": "The optimiser's points go through the program's interface for dynamics, which can warn of a trajectory's energy whenever the search jumps to an unrelated structure. A real change of electronic state at a given structure shows against its single point, and is then listed as a doubt."}, "known_errors": ["This sort of step missed our check against measurements. Against 6 measured barriers to the desorption of H₂ from Si, Ge and diamond, and of HCl and HBr from Ge, with zero-point terms added and the lowest of our mechanisms for each, r²SCAN+rVV10 was off by 0.33 eV on average (15% of their mean size), and too high in 4. On the same structures the error was 0.34 eV (15%) in HSE06-D3(BJ), 0.43 eV (19%) in rev-vdW-DF2, 0.49 eV (21%) in RPBE. Of 8 differences over 0.3 eV between those cases, r²SCAN+rVV10 had the right sign in 8, and was off by 0.63 eV (39%) on average. Most of the references rest on desorption peaks with an assumed prefactor, and are uncertain by about 15%. The largest misses, on diamond, are each for one mechanism. ", "In 94 random steps of this kind, a second search with two to four times the tries found a path more than 0.1 eV lower, or one with no barrier, in 6, where barriers averaged 1.0 eV. Six slower ones hadn't ended, and neither search can find a mechanism that wasn't among its routes.", "On our structures, mostly of non-metals, VASP's single points repeated 133 of r²SCAN+rVV10's barriers to 0.008 eV on average (1% of their mean size), and 159 reaction energies to 0.012 eV (1%). A finer k-mesh moved such values by under 0.01 eV on average (under 1%), and by 0.17 eV at most.", "Energies are electronic ones, extrapolated to no smearing, with no zero-point, thermal or entropy terms and no spin–orbit coupling. They hold for this slab and coverage, and the slab's size wasn't varied for this case."], "reacting_bonds": {"site_and_mechanism": "the two groups join and leave", "bonds_to_form": ["H159–H160"], "bonds_to_break": ["Ge11–H159", "Ge12–H160"]}, "outcome": "One saddle was found on the path.", "values": [{"quantity": "barrier", "definition": "The energy of the saddle less that of the surface before the step.", "eV": {"r²SCAN+rVV10": 2.28, "CCSD(T) on a cluster": 2.55, "HSE06-D3(BJ)": 2.31, "rev-vdW-DF2": 2.05, "RPBE": 2.09, "ωB97M-V": 2.61}, "agreement": "The slab's 4 methods with dispersion span 0.56 eV, or 25% of r²SCAN+rVV10's value.", "zero_point_term_to_add_eV": {"r²SCAN+rVV10": -0.12}}, {"quantity": "reverse barrier", "definition": "The energy of the saddle less that of the path's end.", "eV": {"r²SCAN+rVV10": 0.82, "CCSD(T) on a cluster": 1.02, "HSE06-D3(BJ)": 0.88, "rev-vdW-DF2": 0.96, "RPBE": 1.06, "ωB97M-V": 1.04}, "agreement": "The slab's 4 methods with dispersion span 0.22 eV, or 27% of r²SCAN+rVV10's value.", "zero_point_term_to_add_eV": {"r²SCAN+rVV10": -0.03}}, {"quantity": "reaction energy", "definition": "The energy of the products apart less that of the surface before the step. It's negative where the step releases energy. The surface after is the lowest of 3 relaxed forms.", "eV": {"r²SCAN+rVV10": 1.53, "CCSD(T) on a cluster": 1.6, "HSE06-D3(BJ)": 1.53, "rev-vdW-DF2": 1.15, "RPBE": 1.01, "ωB97M-V": 1.68}, "agreement": "The slab's 4 methods with dispersion agree on the sign, and span 0.53 eV, or 35% of r²SCAN+rVV10's value. RPBE, without dispersion, has the same sign as r²SCAN+rVV10.", "zero_point_term_to_add_eV": {"r²SCAN+rVV10": -0.14}}, {"quantity": "reaction energy before anything leaves", "definition": "The energy of the path's end less that of the surface before the step.", "eV": {"r²SCAN+rVV10": 1.46, "CCSD(T) on a cluster": 1.53, "HSE06-D3(BJ)": 1.43, "rev-vdW-DF2": 1.08, "RPBE": 1.03, "ωB97M-V": 1.57}, "agreement": "The slab's 4 methods with dispersion agree on the sign, and span 0.49 eV, or 34% of r²SCAN+rVV10's value. RPBE, without dispersion, has the same sign as r²SCAN+rVV10.", "zero_point_term_to_add_eV": {"r²SCAN+rVV10": -0.09}}, {"quantity": "desorption energy of what leaves", "definition": "The energy of the products apart less that of the path's end. It includes the surface's relaxation afterwards, and no barrier to it was searched for.", "eV": {"r²SCAN+rVV10": 0.06, "CCSD(T) on a cluster": 0.07, "HSE06-D3(BJ)": 0.1, "rev-vdW-DF2": 0.07, "RPBE": -0.02, "ωB97M-V": 0.11}, "agreement": "The slab's 4 methods with dispersion agree on the sign, and span 0.05 eV.", "zero_point_term_to_add_eV": {"r²SCAN+rVV10": -0.05}}], "rate_constants": {"about": "log₁₀ of rates in s⁻¹ over one saddle at one site, by harmonic transition-state theory. Each takes its method's energies, and r²SCAN+rVV10's quantum vibrations of the atoms that the zero-point terms cover, with those under 50 cm⁻¹ raised to that. The spread is that of the methods with dispersion. It isn't the whole error, since tunnelling, other paths, anharmonic motion and the other atoms' entropy are left out. None is given where a barrier is too low for the theory, or from a molecule that the method binds by under 3kT. They haven't been checked against measurements, and aren't rates of growth or etching.", "tables": [{"of": "From the surface before the step over the saddle.", "rates": [{"celsius": 400, "log10_per_second": {"r²SCAN+rVV10": -2.9, "CCSD(T) on a cluster": -4.9, "HSE06-D3(BJ)": -3.0, "rev-vdW-DF2": -1.1, "RPBE": -1.4, "ωB97M-V": -5.3}, "spread_in_decades": 4.2}, {"celsius": 600, "log10_per_second": {"r²SCAN+rVV10": 0.9, "CCSD(T) on a cluster": -0.6, "HSE06-D3(BJ)": 0.8, "rev-vdW-DF2": 2.3, "RPBE": 2.1, "ωB97M-V": -0.9}, "spread_in_decades": 3.2}, {"celsius": 800, "log10_per_second": {"r²SCAN+rVV10": 3.3, "CCSD(T) on a cluster": 2.1, "HSE06-D3(BJ)": 3.2, "rev-vdW-DF2": 4.5, "RPBE": 4.3, "ωB97M-V": 1.8}, "spread_in_decades": 2.7}, {"celsius": 1000, "log10_per_second": {"r²SCAN+rVV10": 5.0, "CCSD(T) on a cluster": 3.9, "HSE06-D3(BJ)": 4.9, "rev-vdW-DF2": 5.9, "RPBE": 5.8, "ωB97M-V": 3.7}, "spread_in_decades": 2.2}]}]}, "states": {"about": "All of these are r²SCAN+rVV10's, unless a key names another method. An atom's number is its place in the cell, and a bonded neighbour is any atom within about 1.3 times the sum of the covalent radii, which at a saddle can be a mere contact. Energies count from the surface before the step, with any arriving gas far away. An imaginary wavenumber is from DFT's curvature along a direction that the optimiser's model gave, so its size is a lower limit. Stiff vibrations are the harmonic ones above 1300 cm⁻¹, of the atoms around the reacting bonds alone. Bader's charges are left out where their basins were doubtful, and on a slab with covalent bonds between like atoms, where their signs can mislead. Löwdin's are on another scale, and are too positive by the electrons that their orbitals miss, as their mean shows. A slab's gap and edges are those of the whole thin slab at its k-points, surface states and underside included, so they aren't the material's own. Those points omit Γ, so they can overstate even the slab's gap, and serve only to compare states. Where a molecule has no bound empty level, its LUMO is a state of its box. The dipole is the whole cell's, and is positive where its positive end is on top.", "in_order": [{"state": "the surface before the step", "is": "a minimum", "energy_eV": 0.0, "lengths_Å": {"H159–H160": 3.62, "Ge11–H159": 1.54, "Ge12–H160": 1.54}, "stiff_vibrations_per_cm": [2063, 2069], "bonded_neighbours_Å": {"Ge11": "H159 1.54, Si23 2.38, Si27 2.38, Ge12 2.49", "Ge12": "H160 1.54, Si24 2.38, Si28 2.38, Ge11 2.49", "H159": "Ge11 1.54", "H160": "Ge12 1.54"}, "loewdin_charges_e": {"Ge11": 0.05, "Ge12": 0.05, "H159": -0.01, "H160": -0.01, "mean of all atoms": 0.04}, "gap_eV": {"r²SCAN+rVV10": 2.01, "HSE06-D3(BJ)": 2.47}, "band_edges_from_the_vacuum_eV": {"r²SCAN+rVV10": {"highest_filled": -5.29, "lowest_empty": -3.28}, "HSE06-D3(BJ)": {"highest_filled": -5.52, "lowest_empty": -3.05}}, "dipole_e_Å": 0.25}, {"state": "the path's start", "is": "a minimum", "energy_eV": 0.0, "lengths_Å": {"H159–H160": 3.63, "Ge11–H159": 1.54, "Ge12–H160": 1.54}}, {"state": "the saddle", "is": "a saddle", "energy_eV": 2.28, "lengths_Å": {"H159–H160": 1.03, "Ge11–H159": 1.99, "Ge12–H160": 1.74}, "angles_deg": {"Ge11–H159–H160": 151, "Ge12–H160–H159": 80}, "imaginary_wavenumber_per_cm": 1144, "stiff_vibrations_per_cm": [1614], "bonded_neighbours_Å": {"Ge11": "Si27 2.42, Si23 2.42, Ge12 2.58", "Ge12": "H160 1.74, H159 1.86, Si24 2.37, Si28 2.37, Ge11 2.58", "H159": "Ge12 1.86", "H160": "Ge12 1.74"}, "loewdin_charges_e": {"Ge11": -0.21, "Ge12": 0.13, "H159": 0.14, "H160": 0.02, "mean of all atoms": 0.04}, "gap_eV": {"r²SCAN+rVV10": 1.89, "HSE06-D3(BJ)": 2.29}, "dipole_e_Å": 0.25}, {"state": "the path's end", "is": "a minimum", "energy_eV": 1.46, "lengths_Å": {"H159–H160": 0.75, "Ge11–H159": 4.06, "Ge12–H160": 3.02}, "stiff_vibrations_per_cm": [4359], "bonded_neighbours_Å": {"Ge11": "Si27 2.45, Si23 2.45, Ge12 2.49", "Ge12": "Si28 2.37, Si24 2.37, Ge11 2.49", "H159": "H160 0.75", "H160": "H159 0.75"}, "loewdin_charges_e": {"Ge11": -0.16, "Ge12": 0.19, "H159": 0.05, "H160": 0.04, "mean of all atoms": 0.04}, "gap_eV": {"r²SCAN+rVV10": 1.32, "HSE06-D3(BJ)": 1.75}, "dipole_e_Å": 0.22}, {"state": "the surface after the step", "is": "a minimum", "bonded_neighbours_Å": {"Ge11": "Si27 2.45, Si23 2.45, Ge12 2.48", "Ge12": "Si28 2.37, Si24 2.37, Ge11 2.48"}, "loewdin_charges_e": {"Ge11": -0.16, "Ge12": 0.19, "mean of all atoms": 0.04}, "gap_eV": {"r²SCAN+rVV10": 1.22, "HSE06-D3(BJ)": 1.65}, "band_edges_from_the_vacuum_eV": {"r²SCAN+rVV10": {"highest_filled": -5.26, "lowest_empty": -4.04}, "HSE06-D3(BJ)": {"highest_filled": -5.46, "lowest_empty": -3.81}}, "dipole_e_Å": 0.19}, {"state": "the leaving gas", "is": "a molecule of H₂", "lengths_Å": {"H159–H160": 0.74}, "stiff_vibrations_per_cm": [4428], "bonded_neighbours_Å": {"H159": "H160 0.74", "H160": "H159 0.74"}, "loewdin_charges_e": {"H159": 0.04, "H160": 0.04, "mean of all atoms": 0.04}, "homo_lumo_gap_eV": {"r²SCAN+rVV10": 10.91, "HSE06-D3(BJ)": 11.49}}]}, "structures": {"about": "Positions in Å of the reacting groups and the atoms that hold them, with the vacuum along +z. The slab is periodic in its plane, so two bonded atoms may be printed a cell apart. The minima and saddles are r²SCAN+rVV10's.", "the path's start": "Ge11 8.36 7.69 15.04; Ge12 10.86 7.69 15.04; Si23 7.79 5.77 13.76; Si24 11.43 5.77 13.76; Si27 7.79 9.61 13.76; Si28 11.43 9.61 13.76; H159 7.80 7.69 16.46; H160 11.42 7.69 16.46", "the saddle": "Ge11 8.18 7.69 15.28; Ge12 10.70 7.69 14.73; Si23 7.79 5.82 13.79; Si24 11.44 5.67 13.73; Si27 7.79 9.55 13.79; Si28 11.44 9.70 13.72; H159 9.84 7.69 16.37; H160 10.87 7.69 16.45", "the path's end": "Ge11 8.10 7.69 15.41; Ge12 10.47 7.69 14.66; Si23 7.78 5.86 13.81; Si24 11.44 5.73 13.74; Si27 7.79 9.52 13.81; Si28 11.44 9.65 13.74; H159 11.68 7.66 17.34; H160 12.35 7.67 17.02"}, "run_times": ["relaxations with the learned potential PET-MAD and D3(BJ) (160 atoms): 41 s on 8 vCPUs (AMD EPYC).", "search for the step's paths with the learned potential PET-MAD and D3(BJ) (160 atoms): 1,314 s on 16 vCPUs (AMD EPYC).", "r²SCAN+rVV10 relaxation in our DFT code, with the learned potential PET-MAD choosing the steps, 4 runs (158 to 160 atoms): 52 to 77 s each on 16 vCPUs (AMD EPYC).", "r²SCAN+rVV10 single point in our DFT code, with a search for lower electronic states, 8 runs (158 to 160 atoms): 106 to 377 s each on 16 vCPUs (AMD EPYC).", "r²SCAN+rVV10 search for saddles and their ends in our DFT code, with the learned potential PET-MAD choosing the steps (160 atoms): 675 s on 16 vCPUs (AMD EPYC).", "r²SCAN+rVV10 relaxation of a molecule in our DFT code, with the learned potential PET-MAD choosing the steps (2 atoms): 12 s on 8 vCPUs (AMD EPYC).", "r²SCAN+rVV10 single point of a molecule in our DFT code, with a search for lower electronic states (2 atoms): 20 s on 8 vCPUs (AMD EPYC).", "rev-vdW-DF2 single point of a molecule in our DFT code, with a search for lower electronic states (2 atoms): 11 s on 8 vCPUs (AMD EPYC).", "RPBE single point of a molecule in our DFT code, with a search for lower electronic states (2 atoms): 8 s on 8 vCPUs (AMD EPYC).", "HSE06-D3(BJ) single point of a molecule in our DFT code, with a search for lower electronic states (2 atoms): 12 s on 8 vCPUs (AMD EPYC).", "ωB97M-V single point of a molecule in our DFT code, with a search for lower electronic states (2 atoms): 34 s on 8 vCPUs (AMD EPYC).", "rev-vdW-DF2 single point in our DFT code, with a search for lower electronic states (160 atoms): 90 s on 16 vCPUs (AMD EPYC).", "RPBE single point in our DFT code, with a search for lower electronic states (160 atoms): 56 s on 16 vCPUs (AMD EPYC).", "HSE06-D3(BJ) single point in our DFT code, with a search for lower electronic states (160 atoms): 29 s on one H200.", "ωB97M-V single point in our DFT code, with a search for lower electronic states (160 atoms): 79 s on one H200.", "rev-vdW-DF2 single points on 3 structures in our DFT code, with a search for lower electronic states (160 atoms): 216 s on 16 vCPUs (AMD EPYC).", "RPBE single points on 3 structures in our DFT code, with a search for lower electronic states (160 atoms): 169 s on 16 vCPUs (AMD EPYC).", "HSE06-D3(BJ) single points on 3 structures in our DFT code, with a search for lower electronic states (160 atoms): 67 s on one H200.", "ωB97M-V single points on 3 structures in our DFT code, with a search for lower electronic states (160 atoms): 248 s on one H200.", "r²SCAN+rVV10 force constants by finite differences in our DFT code, 4 runs (158 to 160 atoms): 445 to 767 s each on 16 vCPUs (AMD EPYC).", "r²SCAN+rVV10 force constants by finite differences in our DFT code (2 atoms): 28 s on 8 vCPUs (AMD EPYC).", "single points of a molecule or a capped cluster in HSE06-D3(BJ), ωB97M-V, r²SCAN+rVV10, in a triple-zeta basis, in our DFT code, 5 runs (2 to 23 atoms): 4 to 47 s each on 8 vCPUs (AMD EPYC, Intel Xeon).", "CCSD(T) of a molecule or a capped cluster in a triple-zeta basis, with MP2 in a quadruple-zeta one, in our DFT code, 4 runs (21 to 23 atoms): 91 to 168 s each on 32 vCPUs (AMD EPYC).", "CCSD(T) of a molecule or a capped cluster in a triple-zeta basis, with MP2 in a quadruple-zeta one, in our DFT code (2 atoms): 4 s on 8 vCPUs (AMD EPYC)."]}